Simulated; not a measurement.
{"formula": "Sc5TiAl6", "space_group": "Immm", "property": "altermagnetism and spin splitting", "method": {"name": "r²SCAN", "program": "dft", "known_error": "Its classing of a given order agreed with a second analysis for all 137 antiferromagnets in our tests, so it is as sure as the calculated order and structure."}, "notes": ["The remaining notes are on the crystal's structure and ground state.", "r²SCAN can give a metal moments that are too large, or that the real one lacks, and can choose the wrong order."], "structure": {"cell": {"a": 4.766, "b": 6.572, "c": 14.259}, "sites": [["Sc", "2a", 0, 0, 0], ["Sc", "4i", 0, 0, 0.3291], ["Sc", "4j", 0.5, 0, 0.1642], ["Ti", "2d", 0.5, 0, 0.5], ["Al", "4h", 0, 0.2292, 0.5], ["Al", "8l", 0, 0.2596, 0.1627]], "relaxed_in": "r²SCAN", "starting_structure": "a calculated one from the Alexandria database"}, "values": {"is_altermagnet": false, "largest_spin_moment_within_a_sphere_μB": 0.67}, "ground_state": {"method": "r²SCAN", "program": "dft", "energy_above_hull_meV_per_atom": 43, "magnetic_order": "antiferromagnetic"}, "notes_on_the_results": {"notes": ["In the calculated order, spins are parallel out to 4.77 Å, and opposed in all of the Ti–Ti pairs at 6.57 Å and in all at 8.12 Å. The real crystal's pattern can be another.", "It isn't an altermagnet, since a translation takes one spin's atoms to the other's, which makes the two spins' bands the same at every k-point. None of the orders that were searched is one."]}}